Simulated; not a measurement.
{"formula": "TmPO4", "space_group": "I4_1/amd", "property": "the optical frequencies, with the atoms that move in each", "method": {"name": "lattice dynamics at Γ, starting from the crystal as relaxed in LDA", "program": "our DFT code", "run_in": "LDA", "as_run": ["Our DFT code calculated the vibrations at Γ by perturbation theory in LDA, for the relaxed crystal."], "in_general": "The harmonic frequencies at the zone centre of the primitive cell are calculated in the ground state's own method and magnetic order, for a metal or an insulator. They leave out the longitudinal shift, anharmonicity and the rest of the zone, so they can't show that a crystal is stable. Against 15 or more crystals' measurements, r²SCAN's and HSE06's highest frequency was typically 2 or 3% off, more if soft. Our DFT code gives the force constants, or VASP the forces on displaced atoms, from which our own scripts take them. The scripts impose the crystal's symmetry and the acoustic sum rule, and find the modes.", "caveats": ["Our PAW files hold the 4f electrons of Tm in the core, as those of a trivalent ion, so its 4f moments and levels are left out unless a method treats that shell by name."]}, "notes": ["Our DFT code calculated the vibrations at Γ by perturbation theory in LDA, for the relaxed crystal."], "structure": {"origin_choice": 2, "cell": {"a": 6.718, "c": 5.886}, "sites": [["Tm", "4a", 0, 0.75, 0.125], ["P", "4b", 0, 0.25, 0.375], ["O", "16h", 0, 0.072, 0.2111]], "relaxed_in": "LDA", "starting_structure": "a measured one from the Crystallography Open Database"}, "values": {"lowest_optical_vibration_at_Γ_in_cm⁻¹": 109, "highest_vibration_at_Γ_without_the_longitudinal_shift_in_cm⁻¹": 1076}, "notes_on_the_results": {"notes": ["Optical vibrations at Γ in cm⁻¹, each with the element that has the largest share of its kinetic energy: 109 (100% O), 135 (×2, 74% Tm), 147 (94% Tm), 187 (×2, 75% O), 214 (×2, 51% O), 234 (100% O), 277 (55% O), 314 (100% O), 315 (×2, 71% O), 320 (66% O), 346 (×2, 95% O), 405 (100% O), 478 (100% O), 498 (×2, 70% O), 554 (100% O), 561 (×2, 77% O), 622 (64% O), 645 (70% O), 990 (100% O), 997 (×2, 60% O), 1005 (100% O), 1028 (×2, 61% O), 1072 (56% O), 1076 (62% O). In a polar crystal these are the transverse frequencies.", "Each element's frequency in cm⁻¹, if one of its atoms moved in every primitive cell, all in step, with the other atoms held, as a root mean square over sites and directions: Tm 161, P 733 and O 600. The root mean square of all the frequencies at Γ, with the three acoustic ones as zero, is 578 cm⁻¹."]}, "run_times": {"this_calculation": ["Our DFT code, LDA DFPT Γ-point phonons with their ground state (12 atoms, 4×4×4 k-mesh): 33 s on 4 vCPUs (AMD EPYC)."]}}